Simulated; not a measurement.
{"formula": "MgZrSb", "space_group": "P4/nmm", "property": "orbital make-up of the electronic states", "method": {"name": "r²SCAN, with Löwdin's projections of the states", "program": "our DFT code", "known_error": "In our tests on 61 crystals, our DFT code and VASP agreed within 0.05 eV on a centre and 1 point on a share nine times in ten, but another choice of orbitals often changes a share by 10 to 60% of itself, and typically moves a centre by 0.1 eV, or by 0.3 for an early metal's d and 0.7 for a metal's p."}, "notes": ["Our DFT code projects the states on free atoms' orbitals, made orthogonal by Löwdin's method, and our own script averages over energy, so counts and shares are approximate.", "A shell's centre is the mean energy of the middle 80% of its filled states, over all its element's atoms, and its marks are the means around their 10% and 90% points. Its count includes its share of the bonds, so a formally empty shell has one too.", "Energies are from the Fermi level, and states are counted down to −17 eV. A shell may have gaps between its marks, so its centre is a mean and needn't be a level. Weight in a distant band can pull a mark far out, and the centre too.", "Densities of states are of both spins, and are converged to about 5%, except beside narrow peaks and in dips. Those at the Fermi level are averaged over about 0.1 eV, so beside a steep edge they take in its tail.", "The rest of the states lies in shells that aren't named, such as most elements' outer s, or in no orbital, as between the atoms. Most metals' empty p shells aren't projected on, so their neighbours' counts and shares take in part of that weight.", "These states are calculated without spin–orbit coupling, which would split Sb 5p."], "values": {"filled_shells": {"Zr 4d": {"electrons_per_atom": 3.4, "centre_eV": -1.47, "lower_mark_eV": -4.5, "upper_mark_eV": -0.3}, "Sb 5s": {"electrons_per_atom": 1.7, "centre_eV": -9.68, "lower_mark_eV": -10.3, "upper_mark_eV": -6.9}, "Sb 5p": {"electrons_per_atom": 4.3, "centre_eV": -2.93, "lower_mark_eV": -4.7, "upper_mark_eV": -1.2}}, "states_at_the_fermi_level_per_eV_per_atom": 0.24, "mean_states_per_eV_per_atom_in_ranges_from_the_fermi_level": {"−1.5 to 0 eV": 0.67, "−0.3 to 0 eV": 0.52, "0 to 0.3 eV": 0.19, "0 to 1.5 eV": 0.19}, "shares_at_the_fermi_level_percent": {"Zr 4d": 85, "Sb 5p": 6, "the rest": 9}, "states_at_the_fermi_level_per_eV_per_atom_of_its_element": {"Zr 4d": 0.61, "Sb 5s": 0.001, "Sb 5p": 0.041}}, "structure": {"origin_choice": 2, "cell": {"a": 4.344, "c": 7.407}, "sites": [["Mg", "2c", 0.25, 0.25, 0.3237], ["Zr", "2a", 0.75, 0.25, 0], ["Sb", "2c", 0.25, 0.25, 0.7126]], "relaxed_in": "r²SCAN", "starting_structure": "a calculated one from the Alexandria database"}, "ground_state": {"method": "r²SCAN", "program": "our DFT code", "energy_above_hull_meV_per_atom": 0, "magnetic_order": "none"}, "notes_on_the_results": {"notes": ["Within 1.5 eV of the Fermi level the density of states, per eV and atom and averaged over about 0.1 eV, is highest (1.01) at −0.35 eV. It stays above half of that from −1.18 to −0.18 eV. Within 1.5 eV of the Fermi level it is lowest (0.11) at +0.60 eV."]}, "run_times": {"this_property": ["Our DFT code, r²SCAN single point with density of states (6 atoms, 320 k-points, 2,025-point k-mesh for the density of states): 29 s on 4 vCPUs (AMD EPYC)."]}}